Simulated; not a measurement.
{"title": "Self-diffusion of Si in WSi₂, by Si vacancies", "series": ["Guests in WSi₂, on the Si site"], "method": "Plane-wave PAW DFT in our DFT code, in a neutral periodic cell of the ideal crystal, of fixed size, at 0 K, with no zero-point energy or spin–orbit coupling. The learned potential PET-OMat-S 1.0 proposed starting structures, and gives none of the values. r²SCAN relaxed them with quicker settings: a 2×2×2 k-mesh, a smearing of 0.2 eV, coarser grids, larger cores for a host's late metals, and plane waves that fade out around 390 eV. r²SCAN's energies are single points at those structures, on a 5×5×5 mesh (interpolated from a coarser one) with that cutoff at 390 eV and a search for lower electronic and magnetic states, and are extrapolated from a smearing of 0.1 eV to none. PBEsol, RPBE and optB86b-vdW gave single points on the coarse mesh, with spin only where r²SCAN has moments and with those structures stretched to each one's own lattice, and take r²SCAN's correction for the mesh.", "search": "The potential found 17 forms and tried 42 paths between them. r²SCAN then made 10 relaxations, screened the saddles that could matter by single points, and made 4 climbing-image elastic bands, from bent starts. No saddle's vibrations were calculated. The search allows one vacancy, within 4.7 Å of the guest, and at most one host atom on a wrong site, so it leaves out clusters of vacancies. This is diffusion through the perfect lattice, while in a real film grain boundaries are often much faster.", "definitions": "The guest is one marked atom of the host's. The migration barrier is the highest saddle of the lowest path found on which the guest can travel without end, over the defect's lowest form. The activation energy also has the cost of making the vacancy. A removed host atom goes to a reservoir at either of two limits. Each is where the host meets that pure element (body-centred cubic W; diamond-cubic Si) or, if that comes first, where the other element's vacancies cost nothing. Each method has its own limits, which are named as in r²SCAN. These are outer bounds, which ignore antisites, the host's other compounds and any that the guest would form. A relaxation volume is by how much the defect would swell the crystal at a fixed shape (which the bulk modulus also assumes), and directions are on the conventional cell's three axes.", "known_errors": "Against measurements, the main method's activation energies with equilibrium vacancies, taken at a pure element's chemical potential or midway between the two and not at these records' narrower limits, were 51% off on average (2.25 eV, and at worst 101% too high, for Mo in MoSi₂) for 10 cases in TiC, ZrC, NbC, NiAl, MoSi₂, TiSi₂, CoSi₂ and TiN, and 9 were too high. That misses our mark for the values. The other functionals erred alike. The cell's size and the search's limits explain a part. The rest, which wasn't tested, is probably that real samples are off stoichiometry, and diffuse by clusters of defects or along boundaries. So diffusion in a real film may be many decades faster. The barrier wasn't checked apart from the other terms. In tests, a final mesh 1.6 times as dense moved 9 barriers by 0.01 eV on average (0.4% of their size, and 0.03 eV at most), and 21 vacancies' formation energies by 0.03 eV on average (1.4% of their size, and 0.13 eV at most). Cells of twice the size moved 14 barriers by 0.09 eV on average (3.0% of their size, and 0.39 eV at most), and 12 vacancies' formation energies by 0.07 eV on average (2.3% of their size, and 0.29 eV at most). VASP in our DFT code's place moved 7 barriers by 0.01 eV on average (0.3% of their size, and 0.02 eV at most), and 4 vacancies' formation energies by 0.01 eV on average (0.3% of their size, and 0.02 eV at most). The search can miss a lower path or form. Of 53 routes that a test searched again, twice as hard and with other potentials, 4 ended with a saddle or a resting form over 0.1 eV lower, and 2 with one that much higher, by up to 23% of the barrier. ", "host": {"name": "WSi₂", "structure": "tetragonal MoSi₂ type", "space_group": "I4/mmm (139)", "r²SCAN lattice constants, Å": [3.212, 3.212, 7.804], "r²SCAN bulk modulus, GPa": 234, "supercell": "192 sites, at least 15.03 Å from their images", "formation energy, eV per atom": {"r²SCAN": -0.31, "PBEsol": -0.45, "RPBE": -0.3, "optB86b-vdW": -0.31}, "r²SCAN mean Bader charges, e": {"W": 0.09, "Si": -0.04}, "r²SCAN chemical potentials, in eV from the pure elements'": {"Si-rich": {"W": -0.94, "Si": 0.0}}}, "values": {"migration barrier, eV": {"r²SCAN": 0.67, "PBEsol": 0.67, "RPBE": 0.62, "optB86b-vdW": 0.61}, "vacancy's formation energy, eV": {"against pure Si": {"PBEsol": 2.3, "RPBE": 1.8, "optB86b-vdW": 1.94}, "Si-rich": {"PBEsol": 2.3, "RPBE": 1.8, "optB86b-vdW": 1.94}}, "activation energy with equilibrium vacancies, eV": {"Si-rich": {"r²SCAN": 2.7, "PBEsol": 2.98, "RPBE": 2.43, "optB86b-vdW": 2.55}}, "directions": "That barrier is for travel within the (0 0 1) plane or any equivalent. A vacancy that goes further than 4.7 Å from the guest wasn't tried, and might open more directions at that barrier.", "migration barrier in all three dimensions (an upper bound), eV": {"r²SCAN": 1.32, "PBEsol": 1.23, "RPBE": 1.15, "optB86b-vdW": 1.06}}, "rates": {"about": "Each is log₁₀ of a rate in s⁻¹, as ν exp(−E/kT) with that functional's energy. ν is 4.7 THz, the frequency in a sine-shaped well of the limiting hop's r²SCAN height, length and mass. That leaves out the entropy and the number of equivalent hops, which can add two or more decades, and an error of 0.1 eV is 0.75 decades at 400 °C.", "one vacancy's passages over the highest saddle": {"100 °C": {"r²SCAN": 3.6, "PBEsol": 3.6, "RPBE": 4.3, "optB86b-vdW": 4.4}, "400 °C": {"r²SCAN": 7.6, "PBEsol": 7.6, "RPBE": 8.0, "optB86b-vdW": 8.1}, "800 °C": {"r²SCAN": 9.5, "PBEsol": 9.5, "RPBE": 9.7, "optB86b-vdW": 9.8}}}, "the lowest form, in r²SCAN": {"form": "The guest is on a site of Si, 0.01 Å from its centre. Empty site: Si (4.5 Å from the guest).", "guest's nearest atoms' distances, Å": {"W": [2.57, 2.6, 2.61, 2.61, 2.63], "Si": [2.62, 2.63, 2.63, 2.63, 2.64, 3.2, 3.2, 3.22, 3.22]}, "guest's Bader charge, e": -0.06, "guest's Bader volume, Å³": 12.5, "guest's moment, μB": 0.0, "relaxation volume, Å³": -2.5, "atoms around the guest (x y z from it, Å)": "W 1.61 -1.61 1.20; W -1.60 1.60 1.28; W 1.61 1.61 1.28; W -1.61 -1.61 1.28; Si -1.60 1.60 -1.33; W 0.00 0.00 -2.63; Si 1.61 1.60 -1.33; Si -1.60 -1.61 -1.33; Si 0.12 -0.12 2.63; Si 1.61 -1.61 -1.33; Si -3.20 -0.01 0.00; Si 0.01 3.20 0.00; Si 3.22 0.00 0.00; Si 0.00 -3.22 0.00"}, "the highest saddle, in r²SCAN": {"on a hop in which": "the guest moves 2.31 Å", "guest's nearest atoms' distances, Å": {"W": [2.36, 2.36], "Si": [2.49, 2.49, 2.71, 2.71]}, "guest's Bader charge, e": 0.13, "guest's Bader volume, Å³": 14.3, "guest's moment, μB": 0.0, "relaxation volume, Å³": -0.7}, "path": {"about": "Energies here are r²SCAN's with the quicker settings, over form A, which is the lowest with the final ones. These hops can be repeated without end, and each round advances the guest by 1.61 Å along [0 1 0] on average.", "forms": {"A": {"energy, eV": 0.0, "form": "The guest is on a site of Si, 0.01 Å from its centre. Empty site: Si (4.5 Å from the guest)."}, "B": {"energy, eV": 0.0, "form": "The guest is on a site of Si, 0.17 Å from its centre. Empty site: Si (2.5 Å from the guest)."}, "C": {"energy, eV": 0.0, "form": "The guest is on a site of Si, 0.06 Å from its centre. Empty site: Si (3.1 Å from the guest)."}}, "hops": [{"from": "B", "to": "C", "in which": "an atom of Si moves 2.3 Å", "top, eV": 0.68}, {"from": "C", "to": "B", "in which": "an atom of Si moves 2.3 Å", "top, eV": 0.68}, {"from": "B", "to": "B", "in which": "the guest moves 2.31 Å", "top, eV": 0.68}]}, "run_times": ["r²SCAN relaxation of the perfect supercell, in our DFT code (192 atoms): 130 s on 16 vCPUs (AMD EPYC).", "r²SCAN single points at the full cutoff, on the fine mesh with a search for lower electronic states, and on the coarse mesh, in our DFT code, 7 runs (191 to 192 atoms): 563 to 956 s each on 32 vCPUs (AMD EPYC).", "single points in PBEsol, RPBE, optB86b-vdW, in our DFT code, 3 runs (191 to 192 atoms): 189 to 1,394 s each on 8 vCPUs (AMD EPYC).", "relaxations of a reference crystal or molecule in each functional, in our DFT code, 6 runs (1 to 8 atoms): 4 to 53 s each on 8 vCPUs (AMD EPYC).", "a search for forms and paths with the learned potential PET-OMat-S 1.0, which only proposes structures (191 atoms): 471 s on 8 vCPUs (Intel Xeon).", "a stretch of the search for the lowest path, which is many r²SCAN relaxations and elastic bands, in our DFT code (191 atoms): 2,272 s on 16 vCPUs (AMD EPYC).", "a search for single sites' forms with the learned potential PET-OMat-S 1.0, which only proposes structures (191 atoms): 248 s on 4 vCPUs (Intel Xeon).", "r²SCAN relaxations of one site, in our DFT code (191 atoms): 141 s on 8 vCPUs (AMD EPYC)."]}